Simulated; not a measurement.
{"series": "Ions by the loss of Cp from MCp(PMe3), in the gas", "what_changes": "the central atom, M", "about": "These values are gathered from the members' own records, and the series may have further members that aren't given here. A pair of members is compared in the methods that have both. The methods disagree on it if two put it in opposite orders, each by more than any stated margin, and it's otherwise too close to tell if one is within that margin. Signs are counted likewise. A percentage is null where the mean size is within the margin. Agreement between methods doesn't show that they're right.", "quantities": [{"quantity": "the threshold at 0 K of dissociative attachment, with the electron on what is lost, in eV", "methods_and_checks": ["A threshold is the least energy that an electron has to bring for the parts at rest, with no barrier or resonance calculated, and a negative one means that the step gives out energy. Single points in PySCF, in a triple-zeta basis with diffuse functions (quadruple zeta for CCSD(T)), on ωB97X-D3(BJ) structures, with a shared spin–orbit shift and, unless the value is vertical, zero-point energy. A member may never have been made. Each ion has the lowest form that any start reached. Other isomers weren't searched for, and may lie lower. Thresholds of attachment aren't checked against measurements."], "members": [{"member": "e⁻ + CoCp(PMe3) → Co(PMe3) + Cp⁻", "note": "The methods disagree on the spin of Co(PMe3): the quartet is lower in PBE0-D3(BJ), by up to 0.02 eV. The relaxed Co(PMe3) is taken as the doublet in every method. In ωB97M-V, Co(PMe3) is a mixture of spins (⟨S²⟩ is 1.55, against 0.75 for a pure doublet), and no energy is corrected for that.", "ωB97M-V": 2.15, "PBE0-D3(BJ)": 2.17, "r²SCAN-D4": 2.31, "B2GP-PLYP-D3(BJ)": 2.34}, {"member": "e⁻ + RhCp(PMe3) → Rh(PMe3) + Cp⁻", "note": "The singlet of RhCp(PMe3) lies too close to its triplet to be sure of its spin.", "ωB97M-V": 1.11, "PBE0-D3(BJ)": 1.21, "r²SCAN-D4": 1.37, "B2GP-PLYP-D3(BJ)": 1.11}, {"member": "e⁻ + IrCp(PMe3) → Ir(PMe3) + Cp⁻", "ωB97M-V": 1.43, "PBE0-D3(BJ)": 1.45, "r²SCAN-D4": 1.46, "B2GP-PLYP-D3(BJ)": 1.36}, {"member": "e⁻ + CuCp(PMe3) → Cu(PMe3) + Cp⁻", "ωB97M-V": 1.94, "PBE0-D3(BJ)": 1.84, "r²SCAN-D4": 2.0, "B2GP-PLYP-D3(BJ)": 2.06}], "agreement": {"margin": 0.05, "all methods": {"on_each_member's_sign": {"agree": 4, "disagree": 0}, "on_each_pair's_order": {"agree": 6, "disagree": 0}}, "PBE0-D3(BJ) against ωB97M-V": {"on_each_member's_sign": {"agree": 4, "disagree": 0}, "on_each_pair's_order": {"agree": 6, "disagree": 0}, "mean_difference": 0.01, "mean_absolute_difference_as_percent_of_the_mean_size": 3.6, "mean_absolute_difference_in_changes_between_members_as_percent_of_their_mean_size": 16.5}, "r²SCAN-D4 against ωB97M-V": {"on_each_member's_sign": {"agree": 4, "disagree": 0}, "on_each_pair's_order": {"agree": 6, "disagree": 0}, "mean_difference": 0.128, "mean_absolute_difference_as_percent_of_the_mean_size": 7.7, "mean_absolute_difference_in_changes_between_members_as_percent_of_their_mean_size": 21.8}, "B2GP-PLYP-D3(BJ) against ωB97M-V": {"on_each_member's_sign": {"agree": 4, "disagree": 0}, "on_each_pair's_order": {"agree": 6, "disagree": 0}, "mean_difference": 0.06, "mean_absolute_difference_as_percent_of_the_mean_size": 5.7, "mean_absolute_difference_in_changes_between_members_as_percent_of_their_mean_size": 24.8}}}, {"quantity": "the threshold at 0 K of dissociative ionisation, in eV", "methods_and_checks": ["A threshold is the least energy that an electron has to bring for the parts at rest, with no barrier or resonance calculated, and a negative one means that the step gives out energy. Single points in PySCF, in a triple-zeta basis with diffuse functions (quadruple zeta for CCSD(T)), on ωB97X-D3(BJ) structures, with a shared spin–orbit shift and, unless the value is vertical, zero-point energy. A member may never have been made. Each ion has the lowest form that any start reached. Other isomers weren't searched for, and may lie lower. The check that follows covers only the members that are marked as within it. On 16 measured thresholds of dissociative ionisation (of halomethanes, three hydrides and three carbonyls), ωB97M-V is off by a mean of 0.25 eV (2.1%), which passes the limit of 3% that was set beforehand, as do its trends."], "members": [{"member": "e⁻ + CoCp(PMe3) → Co(PMe3)⁺ + Cp + 2 e⁻", "ωB97M-V": 9.08, "PBE0-D3(BJ)": 9.05, "r²SCAN-D4": 9.4, "B2GP-PLYP-D3(BJ)": 9.29}, {"member": "e⁻ + RhCp(PMe3) → Rh(PMe3)⁺ + Cp + 2 e⁻", "note": "The singlet of RhCp(PMe3) lies too close to its triplet to be sure of its spin.", "ωB97M-V": 8.99, "PBE0-D3(BJ)": 8.95, "r²SCAN-D4": 9.14, "B2GP-PLYP-D3(BJ)": 9.22}, {"member": "e⁻ + IrCp(PMe3) → Ir(PMe3)⁺ + Cp + 2 e⁻", "ωB97M-V": 9.75, "PBE0-D3(BJ)": 9.71, "r²SCAN-D4": 9.8, "B2GP-PLYP-D3(BJ)": 9.98}, {"member": "e⁻ + CuCp(PMe3) → Cu(PMe3)⁺ + Cp + 2 e⁻", "ωB97M-V": 8.74, "PBE0-D3(BJ)": 8.68, "r²SCAN-D4": 8.99, "B2GP-PLYP-D3(BJ)": 8.98}], "agreement": {"margin": 0.05, "all methods": {"on_each_member's_sign": {"agree": 4, "disagree": 0}, "on_each_pair's_order": {"agree": 6, "disagree": 0}}, "PBE0-D3(BJ) against ωB97M-V": {"on_each_member's_sign": {"agree": 4, "disagree": 0}, "on_each_pair's_order": {"agree": 6, "disagree": 0}, "mean_difference": -0.0425, "mean_absolute_difference_as_percent_of_the_mean_size": 0.5, "mean_absolute_difference_in_changes_between_members_as_percent_of_their_mean_size": 2.9}, "r²SCAN-D4 against ωB97M-V": {"on_each_member's_sign": {"agree": 4, "disagree": 0}, "on_each_pair's_order": {"agree": 6, "disagree": 0}, "mean_difference": 0.193, "mean_absolute_difference_as_percent_of_the_mean_size": 2.1, "mean_absolute_difference_in_changes_between_members_as_percent_of_their_mean_size": 29.2}, "B2GP-PLYP-D3(BJ) against ωB97M-V": {"on_each_member's_sign": {"agree": 4, "disagree": 0}, "on_each_pair's_order": {"agree": 6, "disagree": 0}, "mean_difference": 0.228, "mean_absolute_difference_as_percent_of_the_mean_size": 2.5, "mean_absolute_difference_in_changes_between_members_as_percent_of_their_mean_size": 2.9}}}, {"quantity": "the threshold at 0 K of dissociative attachment, with the electron on what remains, in eV", "methods_and_checks": ["A threshold is the least energy that an electron has to bring for the parts at rest, with no barrier or resonance calculated, and a negative one means that the step gives out energy. Single points in PySCF, in a triple-zeta basis with diffuse functions (quadruple zeta for CCSD(T)), on ωB97X-D3(BJ) structures, with a shared spin–orbit shift and, unless the value is vertical, zero-point energy. A member may never have been made. Each ion has the lowest form that any start reached. Other isomers weren't searched for, and may lie lower. Thresholds of attachment aren't checked against measurements."], "members": [{"member": "e⁻ + CoCp(PMe3) → Co(PMe3)⁻ (as loosely held pieces) + Cp", "note": "Co(PMe3)⁻ has 1 stretched or broken Co–P bond (4.83 Å). Without the long bond, its pieces are Co (Hirshfeld charge -0.82) and C3H9P (Hirshfeld charge -0.18). So this value isn't comparable with an intact ion's. In r²SCAN-D4 the first search's form of Co(PMe3)⁻ is lower than the one given, by up to 0.22 eV.", "ωB97M-V": 3.69, "PBE0-D3(BJ)": 3.69, "r²SCAN-D4": 3.96, "B2GP-PLYP-D3(BJ)": 4.01}, {"member": "e⁻ + RhCp(PMe3) → Rh(PMe3)⁻ + Cp", "note": "The singlet of RhCp(PMe3) lies too close to its triplet to be sure of its spin.", "ωB97M-V": 2.92, "PBE0-D3(BJ)": 2.72, "r²SCAN-D4": 2.59, "B2GP-PLYP-D3(BJ)": 2.33}, {"member": "e⁻ + IrCp(PMe3) → Ir(PMe3)⁻ + Cp", "note": "The triplet of Ir(PMe3)⁻ lies too close to its singlet to be sure of its spin.", "ωB97M-V": 3.38, "PBE0-D3(BJ)": 3.11, "r²SCAN-D4": 2.96, "B2GP-PLYP-D3(BJ)": 2.82}, {"member": "e⁻ + CuCp(PMe3) → Cu(PMe3)⁻ (as loosely held pieces) + Cp", "note": "Cu(PMe3)⁻ has 1 stretched or broken Cu–P bond (4.77 Å). Without the long bond, its pieces are Cu (Hirshfeld charge -0.82) and C3H9P (Hirshfeld charge -0.17). So this value isn't comparable with an intact ion's.", "ωB97M-V": 3.15, "PBE0-D3(BJ)": 3.06, "r²SCAN-D4": 3.3, "B2GP-PLYP-D3(BJ)": 3.46}], "agreement": {"margin": 0.05, "all methods": {"on_each_member's_sign": {"agree": 4, "disagree": 0}, "on_each_pair's_order": {"agree": 5, "disagree": 1}}, "PBE0-D3(BJ) against ωB97M-V": {"on_each_member's_sign": {"agree": 4, "disagree": 0}, "on_each_pair's_order": {"agree": 5, "disagree": 0, "too_close_to_tell": 1}, "mean_difference": -0.14, "mean_absolute_difference_as_percent_of_the_mean_size": 4.3, "mean_absolute_difference_in_changes_between_members_as_percent_of_their_mean_size": 36.2}, "r²SCAN-D4 against ωB97M-V": {"on_each_member's_sign": {"agree": 4, "disagree": 0}, "on_each_pair's_order": {"agree": 5, "disagree": 1}, "mean_difference": -0.0825, "mean_absolute_difference_as_percent_of_the_mean_size": 8.9, "mean_absolute_difference_in_changes_between_members_as_percent_of_their_mean_size": 100.4}, "B2GP-PLYP-D3(BJ) against ωB97M-V": {"on_each_member's_sign": {"agree": 4, "disagree": 0}, "on_each_pair's_order": {"agree": 5, "disagree": 1}, "mean_difference": -0.13, "mean_absolute_difference_as_percent_of_the_mean_size": 13.5, "mean_absolute_difference_in_changes_between_members_as_percent_of_their_mean_size": 141.7}}}]}